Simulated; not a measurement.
{"formula": "PtIn8O8", "space_group": "Fm-3m", "property": "spin–orbit splittings at the band edges", "method": {"name": "r²SCAN with spin–orbit coupling", "program": "dft", "known_error": "In our tests on 11 semiconductors with no atom heavier than tellurium, r²SCAN's split-off energies were typically 5% under the measured ones (in Carrier and Wei, arXiv:cond-mat/0403409), while its gaps are usually too narrow, and its spin splittings have had only one test against measurement (Sakano et al., arXiv:1205.3005)."}, "notes": ["The bands, and so the gap, were made self-consistent with spin–orbit coupling, with no atom moved.", "The crystal has an inversion, which with time reversal keeps every level twofold, so no band's spins are split.", "Coordinates of k are in the reciprocal axes of the conventional cell.", "The remaining notes are on the crystal's structure and ground state.", "The gap of an oxide of Zn, Cd, In or tetravalent Sn in r²SCAN is often half the real one."], "values": {"r²SCAN_gap_without_the_coupling_eV": 1.17, "r²SCAN_gap_with_the_coupling_eV": 1.08, "valence_top_at": "near k = (0.33, 0, 0)", "conduction_bottom_at": "Γ", "valence_spin_splitting_meV": 0, "valence_spin_splitting_coefficient_α_eV_Å": 0, "conduction_spin_splitting_meV": 0, "conduction_spin_splitting_coefficient_α_eV_Å": 0}, "structure": {"cell": {"a": 10.257}, "sites": [["Pt", "4a", 0, 0, 0], ["In", "8c", 0.25, 0.25, 0.25], ["In", "24e", 0.2559, 0, 0], ["O", "32f", 0.3662, 0.3662, 0.3662]], "relaxed_in": "r²SCAN", "starting_structure": "a guess, made by putting other elements into another crystal's structure, and relaxing or resizing it with learned potentials"}, "ground_state": {"method": "r²SCAN", "program": "dft", "energy_above_hull_meV_per_atom": 0, "magnetic_order": "none"}, "notes_on_the_results": {"notes": ["Without the coupling, neither edge is a threefold level that lies clear of the other bands, so no split-off energy is given."]}, "run_times": {"this_property": ["r²SCAN+SOC single point with band energies (17 atoms, 4×4×4 k-mesh, with a search for the band edges over many further k-points): 21 s on 16 vCPUs (AMD EPYC)."]}}